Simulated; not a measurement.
{"formula": "Bi2Te7Cl8", "space_group": "P-1", "property": "refractive index and optical absorption", "method": {"name": "r²SCAN+rVV10 by independent particles, moved to HSE06's gap, without excitons, local fields, phonons or spin–orbit coupling", "program": "dft", "known_error": "In our tests on 54 crystals with direct gaps over 1.2 eV, it missed the refractive index measured below the gap by 3% on average, while Abbe numbers were about a quarter too high, and absorption near the edge was often only half the measured."}, "notes": ["Local fields would lower the index and the absorption most for light polarised perpendicular to its chains. If p, d or f levels of Bi and Te form a band edge, spin–orbit coupling mixes them, which can brighten a weak or forbidden transition, though not one that parity forbids, and can shrink the spread between polarisations.", "The onsets share the error of HSE06's gap. In our tests on 150 semiconductors to which it gave 1 to 4 eV, HSE06 missed the measured gap by 0.3 eV on average, and was up to about 1 eV too narrow in ionic ones.", "Coordinates of k are in the reciprocal axes of the conventional cell."], "caution": "Some of these results are doubtful; see the notes after them.", "values": {"refractive_index_at_long_wavelengths": 2.91, "electronic_permittivity": 8.44, "refractive_index_at_589_nm": 3.66, "refractive_index_at_589_nm_by_polarisation": {"at 13° from c": 2.75, "at 19° from a": 3.75, "at 31° from b": 4.33}, "birefringence_at_long_wavelengths": 0.665, "birefringence_at_589_nm": 1.582, "abbe_number": null, "onset_of_direct_absorption_at_1_per_μm_eV": 1.08, "onset_above_band_gap_eV": 0.0, "onset_of_direct_absorption_at_10_per_μm_eV": 2.16, "direct_absorption_at_589_nm_per_μm": 6.5, "efficiency_of_an_ideal_solar_cell_0.5_μm_thick_by_direct_absorption_percent": 30.2}, "structure": {"cell": {"a": 5.465, "b": 13.225, "c": 14.913, "alpha": 102.71, "beta": 95.05, "gamma": 96.7}, "sites": [["Bi", "2i", 0.0849, 0.4078, 0.1108], ["Bi", "2i", 0.199, 0.7404, 0.2245], ["Te", "2i", 0.0587, 0.651, 0.5462], ["Te", "2i", 0.1688, 0.9616, 0.6512], ["Te", "2i", 0.1835, 0.0158, 0.9332], ["Te", "2i", 0.2266, 0.159, 0.4676], ["Te", "2i", 0.3589, 0.4911, 0.5723], ["Te", "2i", 0.4452, 0.8514, 0.9379], ["Te", "2i", 0.4695, 0.8112, 0.6691], ["Cl", "2i", -0.0005, 0.759, 0.8086], ["Cl", "2i", 0.096, 0.5483, 0.2801], ["Cl", "2i", 0.1572, 0.2638, 0.9602], ["Cl", "2i", 0.2064, 0.8506, 0.3911], ["Cl", "2i", 0.284, 0.5781, 0.0559], ["Cl", "2i", 0.3497, 0.9212, 0.1883], ["Cl", "2i", 0.351, 0.2764, 0.729], ["Cl", "2i", 0.465, 0.6001, 0.8291]], "relaxed_in": "r²SCAN+rVV10", "starting_structure": "a measured one from the Crystallography Open Database"}, "ground_state": {"method": "r²SCAN+rVV10", "program": "dft", "energy_above_hull_meV_per_atom": 0, "magnetic_order": "none"}, "notes_on_the_results": {"notes": ["Every transition is moved up by 0.37 eV, which makes the least direct gap 1.08 eV, as in HSE06. That is also its band gap.", "The transition across r²SCAN+rVV10's least direct gap, at the zone-boundary point k = (0.5, −0.5, 0), is weak: its Kane energy 2|p|²/m is 0.55 eV, as a mean over polarisations. The first transition at that point whose mean Kane energy is 1 eV or more lies 1.63 eV higher.", "Some polarisation reaches 1 per μm at 1.08 eV, and at 1.92 eV all of them do, a spread of 0.84 eV. The first polarisation lies at 12° from a and the last at 26° from b, 87° apart.", "Up to 8 eV, the mean ε₂, smoothed by 0.1 eV, has peaks of 1.8 at 1.2 eV and 9.3 at 4.0 eV.", "Light of 589 nm lies above the direct gap, so the index there is the real part of a complex one, which we haven't tested and which can change fast with the wavelength. The mean index rises by 0.0520 from 656 to 486 nm, for an Abbe number of 51.5, which doesn't count, since the crystal absorbs at or near those wavelengths.", "Sunlight (AM1.5G) offers 44.5 mA/cm² above the band gap of 1.08 eV, of which a film 500 nm thick on a mirror, with no reflection at its front, absorbs 41.7. With only the radiative loss of a perfect absorber with that gap, a film's efficiency would be 30.2%.", "Spin–orbit coupling, which is left out, narrows the least direct gap by 0.10 eV, and may move the onsets by as much.", "The remaining notes are on the crystal's structure and ground state.", "The ground state's band edges weren't searched for again with spin–orbit coupling, so its gap with that may be too wide.", "Spin–orbit coupling narrows the gap in r²SCAN+rVV10 little, if at all. In our tests on such compounds of Pb, Bi or Po, that gap was typically 20 to 30% narrower than HSE06's, which may itself be too wide."]}, "run_times": {"this_property": ["HSE06 single point with band energies (34 atoms, 6 k-points, bands at 6 k-points): 59 s on 32 vCPUs (AMD EPYC).", "r²SCAN+rVV10 single point with independent-particle optics (34 atoms, 40 k-points, 20-point k-mesh for the optics, 378 bands, k·p interpolation between the k-points): 1.7 min on 16 vCPUs (AMD EPYC).", "r²SCAN+rVV10 single point with independent-particle optics (34 atoms, 40 k-points, 1 k-point for the optics, 54 empty bands): 1.8 min on 16 vCPUs (Intel Xeon).", "Together these used 88 vCPU-minutes."]}}